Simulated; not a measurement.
{"formula": "YSbSe3", "space_group": "P2_1/m", "property": "point defect", "of": {"defect": "Zr on Y's site"}, "method": {"name": "HSE06 supercell at one k-point, with the atoms held where r²SCAN+rVV10 left them after a search in PBEsol, and corrected for its size", "program": "VASP 6.6.1, with our DFT code for the band gap and the permittivities, and pydefect 0.10.1 for the correction"}, "notes": ["Charges from +1 to −1 were calculated, in a supercell of 50 atoms whose images lie 10.9 Å apart. There, at one mean-value k-point, away from Γ, VASP relaxed twelve defect structures with PBEsol, and then, with r²SCAN+rVV10, the best at each charge that the defect held. A relaxation stops, often at its first step in the second functional, once it is predicted to gain under 4 meV more in the first or 8 meV in the second, and that gain is counted. One that runs out of steps may have up to 50 meV left. The size correction (after Kumagai and Oba) uses a static permittivity of 8 to 28 by axis.", "Each charge's spin was chosen at a k-point that splits degenerate levels, and in PBEsol unless another came close there, so a higher one may be the true one. Only the nearest neighbours are listed, so longer bonds may be left out.", "The remaining notes are on the crystal's structure and ground state.", "Without spin–orbit coupling, a narrow gap in r²SCAN+rVV10 of a compound of Sb, Te, Hg or Tl can be too wide as well as too narrow."], "caution": "Some of these results are doubtful; see the notes after them.", "values": {"host_band_gap_eV": 1.33, "stable_charges": null, "transition_levels": [{"charges": "+1/-1", "above_valence_band_eV": null, "below_conduction_band_eV": null}]}, "structure": {"cell": {"a": 7.237, "b": 4.044, "c": 9.69, "beta": 90.37}, "sites": [["Y", "2e", 0.0745, 0.25, 0.1839], ["Sb", "2e", 0.4128, 0.25, 0.7979], ["Se", "2e", 0.1, 0.25, 0.6569], ["Se", "2e", 0.4211, 0.25, 0.3424], ["Se", "2e", 0.7718, 0.25, 0.9921]], "relaxed_in": "r²SCAN+rVV10", "starting_structure": "a calculated one from the Alexandria database"}, "ground_state": {"method": "r²SCAN+rVV10", "program": "our DFT code", "energy_above_hull_meV_per_atom": 30, "magnetic_order": "none"}, "notes_on_the_results": {"notes": ["VASP then ran HSE06 on three of the defect's structures and on the perfect cell, with the atoms held. Those are the states that were stable in r²SCAN or might become so, with any other spin that lay lowest in PBEsol but that neither of the two could hold, and the hybrid hasn't tested any other charge. The valence-band top is the perfect cell's highest level, moved by r²SCAN's step from its k-point to the true top, and the gap of 1.3 eV is HSE06's by our DFT code. These values leave out spin–orbit coupling, which narrows the ground state's gap by 0.05 eV.", "The study in r²SCAN has these doubts. At a charge of −1, but for the move of the conduction-band bottom to HSE06's, electrons are bound hardly more deeply than in the perfect crystal, if at all, and may lie on the host. So that charge isn't counted. Whether a charge more negative than +1 is stable isn't known, since that turns on an energy that this method can't give. The hybrid ran only on its structures, so a level beside a charge of −1 isn't settled here either.", "As the Fermi level rises through the gap, the defect's charge seems to go from +1 to −1. (+1/−1) isn't settled, and came out 1.26 eV above the valence-band top and 0.08 eV below the conduction-band bottom. It takes more than one electron at once, but there the charge 0 lies 0.05 eV higher by a hydrogen-like estimate, so near that a negative U isn't shown.", "Counting from the valence-band top, the study from r²SCAN+rVV10's energies, in the same gap, has (+1/−1) at 1.22 eV. Not all of that study's levels are settled.", "At a charge of +1, it has 6 Se at 2.70 to 2.76 Å, where Y had 6 Se at 2.84 to 2.93 Å. At a charge of −1, it has 6 Se at 2.61 to 2.76 Å, where Y had 6 Se at 2.84 to 2.93 Å.", "Where Zr has a partly filled d or f shell, its levels are less sure, since its structures and spins come from semilocal functionals, and a hybrid too can misplace such a shell. At a charge of −1 the extra electrons spread widely from each of the search's usual starting structures that settled in PBEsol, whose conduction band lies too low. So four distorted starting structures were relaxed again at a k-point where that band lies 0.31 eV higher. The lowest structure that kept those electrons localised was relaxed in r²SCAN+rVV10 at the usual k-point, and kept them there too."], "on_the_method": {"known_error": "Twenty donors' levels were 0.13 eV from measured ones on average, but the eight deeper than 0.1 eV were 0.3 off and the worst 1.2."}}, "run_times": {"this_property": ["Our DFT code, r²SCAN single point, 2 runs (10 atoms): 13 s (36 k-points) and 20 s (140 k-points) on 4 vCPUs (AMD EPYC).", "Our DFT code, r²SCAN single point with band energies (10 atoms, 36 k-points, bands at 86 k-points): 12 s on 16 vCPUs (AMD EPYC).", "Our DFT code, r²SCAN single point with band energies, 2 runs (10 atoms, 36 k-points): 12 s (bands at 22 k-points) and 22 s (bands at 29 k-points) on 4 vCPUs (AMD EPYC).", "Our DFT code, HSE06 single point with band energies (10 atoms, 72 k-points, bands at 3 k-points): 4.0 min on 16 vCPUs (Intel Xeon).", "Our DFT code, r²SCAN single point with band energies (10 atoms, 72 k-points, bands at 4 k-points): 11 s on 4 vCPUs (Intel Xeon 6975P-C).", "Our DFT code, r²SCAN DFPT Γ-point phonons, permittivity and Born charges with their ground state (10 atoms, 96 k-points, further k-points of its own for the field's response): 68 s on 16 vCPUs (AMD EPYC).", "pydefect, finite-size charge corrections, 17 runs: 2 to 3 s each on 4 vCPUs, summing to 38 s.", "Its runs, timed or not, include those on the perfect crystal, and the semilocal search for the defect's structures."]}}